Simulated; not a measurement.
{"title": "Selective deposition: the packing of a layer of SiMe₃(NMe₂) [(dimethylamino)trimethylsilane] on bare Cu(100)", "series": [{"series": "Selective deposition: a layer of SiMe₃(NMe₂) [(dimethylamino)trimethylsilane] on each surface", "what_changes": "the surface"}, {"series": "Selective deposition: a layer of each inhibitor on bare Cu(100)", "what_changes": "the inhibitor"}], "layer": "a layer of SiC₅H₁₄N from SiMe₃(NMe₂), held by C–Cu and N–Cu bonds", "equation": "SiMe₃(NMe₂) → SiC₅H₁₄N* + ½ H₂", "notation": "A star marks what is bound to the surface.", "method": {"slab": "The slab was cut from the bulk crystal, with 4 atomic layers. The lowest 2 are held at the bulk's places. For this record DFT relaxed all but the 32 held atoms of the slab's 64 (Cu₆₄), in a periodic cell of 10.07 by 10.07 Å at 90° (1.01 nm²) that is 22.5 Å high.", "dft": "Plane-wave PAW DFT, with a cutoff of 510 eV (around which the plane waves fade out), a 2×2 mesh of k-points shifted from Γ by 0.5 and 0.5 of a step, Gaussian smearing of 0.2 eV and a dipole correction. Each gas is one molecule in a box, at the same cutoff. Structures were converged on r²SCAN+rVV10's own forces, nearly always to 0.04 eV/Å, and to 0.1 unless a doubt says otherwise, by our optimiser, in which a learned potential only chooses the next point. Each energy is then a single point with a search for lower electronic states, magnetic ones included. The values in optB88-vdW, rev-vdW-DF2 and RPBE are such single points on r²SCAN+rVV10's structures, and not those methods' own minima or saddles. RPBE has no dispersion term, so can put a state that dispersion binds, as it does a large adsorbed molecule, far too high.", "form": "Its form is the product of a first reaction on the clean face: scission of one of its C–H bonds. Our rule on r²SCAN+rVV10's rates picked it as the likeliest to last, of the forms that were calculated. The hydrogen that it leaves on the face is taken to go as H₂, with no barrier calculated. The fragment may well go on to lose more, which this layer leaves out.", "search": "Molecules were added one at a time, from 309 starts in all, which the potential PET-MAD (PET-MAD-S 1.6, learned from r²SCAN without spin), with D3(BJ) added, relaxed and ranked. The molecules could change their sites, and evenly spaced starts were tried too. The best were also annealed from 450 K with a second learned potential. At each listed coverage DFT took a few steps from the best few of each search, and relaxed the lowest. A lower packing may exist."}, "known_errors": ["This method's transition states missed our check against measurements: r²SCAN+rVV10 put 18 of 19, mostly of small molecules on silicon and metals, lower against the gas than experiments do, and was off by 0.38 eV on average (76% of their mean size, or 3.7 decades in a rate at 250 °C), and rev-vdW-DF2 by 0.30 eV (59%). A second check judged r²SCAN+rVV10's mean errors by pass marks that we fixed beforehand. Its measurements are mostly of small molecules, and its desorptions mostly of weakly bound ones, near 200 K. The 55 free-energy barriers to desorption from metals were 22% off, mostly too high, which passes, but is no better than guessing one value for all (rev-vdW-DF2 was 30% off, mostly too low, and misses). Without Au and Ag r²SCAN+rVV10's error is 32%, which would miss. The 31 on bare oxides and graphite were 18% off, which passes (rev-vdW-DF2 was 29% off, and misses). The 20 prefactors of desorption were 1.5 decades off, mostly too high, which only just passes, but is no better than guessing one value for all. The 16 free-energy barriers to a first reaction on metals were 26% off, mostly too low, which misses (rev-vdW-DF2 was 26% off, mostly too low, and misses). The 14 free-energy barriers to a layer's decomposition on metals were 51% off, mostly too high, which misses, and is no better than guessing one value for all (rev-vdW-DF2 was 50% off, and misses). The worst was four times too high, in a perfect layer that left its fragments no free site, and 3 more layers gave no value. The 10 chances that a precursor reacts at a collision were 4.2 decades off, too high in 8, which misses, and is no better than guessing one value for all (rev-vdW-DF2 was 4.0 decades off, too high in 8, and misses). About half of those references are our estimates from the dose that saturates a face, whereas the calculation is for its best site. The 12 chances that H₂ or CH₄ reacts at a collision with a metal were 1.6 decades off, too high in 12, which passes (rev-vdW-DF2 was 1.0 decades off, too high in 10, and passes). The 43 full layers' densities were 27% off, which misses. On metals the outcome was right for 42 of 43 molecules that react on heating, and 18 of 27 that leave whole, which misses. Another 5 of its slowest cases hadn't ended. No rate was checked for a precursor of Mo, Ru or Hf, on a native oxide, or for any precursor on a layer.", "Of 30 random early layers that were searched again, twice as hard and from another seed, 28 (nine on conductors) were compared in r²SCAN+rVV10, as the other two had since been given another form. The full layer's count changed in 10 (36%), by one molecule in seven and by two in three, so its density is rough. At the same coverage the mean energy of adding moved by 0.05 eV on average (4% of its mean size), either way. The first molecule's moved by over 0.1 eV in five, and by 0.69 eV (32%) at most.", "Every molecule takes one form, that of the first on the clean face, and counts only if it lies about as close to the face as that. Later reactions, such as further bonds to the face or cross-links, are left out, as are the barriers to adding each molecule. The cell holds a whole number of molecules, so the density comes in steps of 0.99 per nm². A real layer has disorder and gaps that so small a cell can't show.", "Energies are electronic ones, extrapolated to no smearing, with no zero-point, thermal or entropy terms and no spin–orbit coupling. They hold for this slab and coverage, and the slab's size wasn't varied for this case.", "These are calculated steps on ideal slabs, and no forecast of whether or where a film grows, even where the methods agree. A rule that we built on such steps called 22 of 50 published cases of selective deposition rightly (44%), where always saying “no selectivity” gets 25."], "doubts": ["Some of these results are doubtful; see the notes after them."], "coverages": {"about": "An energy of adding is the equation's, for each molecule that was added since the row before, and is negative where that is favourable. Heights are those of each molecule's top atom above the clean face's four highest heavy atoms. The hidden share and the widest opening (a circle's diameter) are of the molecules' van der Waals spheres, seen from straight above. The spacing is the mean distance to the nearest molecule's foot. Charges are Bader's, for each molecule's largest fragment. All but the energies are r²SCAN+rVV10's.", "in_order": [{"molecules": 0, "per_nm2": 0.0, "dipole_e_Å": 0.01, "work_function_eV": 4.71}, {"molecules": 1, "per_nm2": 1.0, "energy_of_adding_eV": {"r²SCAN+rVV10": -0.57, "rev-vdW-DF2": -0.16, "optB88-vdW": -0.24, "RPBE": 1.46}, "bonds_to_the_face": {"C–Cu": {"for_each_molecule": 2.0, "mean_Å": 2.13}, "N–Cu": {"for_each_molecule": 1.0, "mean_Å": 2.16}}, "heights_Å": [5.4], "spacing_Å": 10.1, "hidden_share": 0.42, "widest_opening_Å": 6.2, "charge_e": -0.37, "dipole_e_Å": 0.62, "work_function_eV": 3.56}, {"molecules": 2, "per_nm2": 2.0, "is": "the full layer", "bonds_to_the_face": {"C–Cu": {"for_each_molecule": 1.5, "mean_Å": 2.1}, "N–Cu": {"for_each_molecule": 1.0, "mean_Å": 2.19}}, "heights_Å": [5.4, 5.5], "spacing_Å": 6.6, "hidden_share": 0.82, "widest_opening_Å": 2.3, "charge_e": -0.41, "dipole_e_Å": 0.79, "work_function_eV": 3.19}, {"molecules": 3, "per_nm2": 3.0, "is": "one more than the full layer", "bonds_to_the_face": {"C–Cu": {"for_each_molecule": 1.7, "mean_Å": 2.12}, "N–Cu": {"for_each_molecule": 0.3, "mean_Å": 2.14}}, "heights_Å": [5.2, 6.6, 6.8], "spacing_Å": 4.3, "hidden_share": 0.93, "widest_opening_Å": 1.6, "charge_e": -0.42, "dipole_e_Å": 0.7, "work_function_eV": 3.37}]}, "full_layer": {"criterion": "By our own criterion the layer is full once further molecules would each gain over 0.5 eV less than the first, on average. That is the least limit that we use.", "molecules": 2, "per_nm2": 2.0, "count_by_each_method_among_the_listed_coverages": {"r²SCAN+rVV10": 2, "rev-vdW-DF2": 2, "optB88-vdW": 2, "RPBE": 2}}, "values": [{"quantity": "the energy of adding the first molecule", "eV": {"r²SCAN+rVV10": -0.57, "rev-vdW-DF2": -0.16, "optB88-vdW": -0.24, "RPBE": 1.46}, "agreement": "The slab's 3 methods with dispersion agree on the sign, and span 0.41 eV, or 72% of r²SCAN+rVV10's value. RPBE, without dispersion, has the opposite sign to r²SCAN+rVV10."}, {"quantity": "the mean energy of adding a molecule, up to the full layer", "eV": {"r²SCAN+rVV10": -0.43, "rev-vdW-DF2": -0.07, "optB88-vdW": -0.21, "RPBE": 1.7}, "agreement": "The slab's 3 methods with dispersion agree on the sign, and span 0.36 eV, or 84% of r²SCAN+rVV10's value. RPBE, without dispersion, has the opposite sign to r²SCAN+rVV10."}], "notes": ["On a 4×4 mesh of k-points, r²SCAN+rVV10 moves the first molecule's energy by -0.07 eV (13%).", "On a 4×4 mesh of k-points, r²SCAN+rVV10 moves the full layer's mean energy by -0.08 eV (19%).", "optB88-vdW's values are less sure, since the program warned of the cell with 3 molecules (density in vacuum).", "rev-vdW-DF2's values are less sure, since the program warned of the cell with 3 molecules (density in vacuum).", "RPBE's values are less sure, since the program warned of the cell with 3 molecules (density in vacuum)."], "structure": {"about": "The full layer as r²SCAN+rVV10 relaxed it, in Å, without the hydrogens on carbon. The vacuum lies along +z.", "cell_in_the_plane": [[10.07, 0.0], [0.0, 10.07]], "molecules": ["Si 5.61 1.14 14.41; C 5.17 -0.37 13.45; C 7.42 1.60 14.49; C 5.07 1.00 16.21; C 3.28 2.34 13.95; N 4.72 2.53 13.69; C 5.11 3.85 14.22", "Si -0.10 6.03 14.30; C -1.07 4.93 13.16; C 1.70 5.60 14.52; C -0.86 5.99 16.02; C -1.53 8.28 13.99; N -0.21 7.72 13.67; C 0.82 8.61 14.22"], "atoms_of_the_face_that_they_are_bonded_to": "Cu 5.07 -0.05 11.49; Cu 5.02 2.54 11.52; Cu 7.59 5.03 11.38; Cu 0.00 5.01 11.43; Cu 0.01 7.60 11.50"}, "notes_on_the_results": {"doubts": ["At 200 °C, with the inhibitor at 100 Pa and what it gives off at 0.1 Pa, this layer's free energy is about 0.3 eV a cell above that of the clean face, by r²SCAN+rVV10 and a lone molecule's thermal terms. So it would fill only with more of the inhibitor, or less of that gas.", "The program warned of the cell with 3 molecules (density in vacuum)."]}, "run_times": ["search for a layer's packing with the learned potential PET-MAD and D3(BJ), 3 runs (85 to 127 atoms): 248 to 629 s each on 32 vCPUs (AMD EPYC).", "r²SCAN+rVV10 relaxation, with the learned potential PET-MAD choosing the steps, 3 runs (64 to 85 atoms): 40 to 94 s each on 16 vCPUs (AMD EPYC).", "r²SCAN+rVV10 single point, with a search for lower electronic states, 9 runs (64 to 127 atoms): 317 to 1,785 s each on 16 vCPUs (AMD EPYC, Intel Xeon).", "anneals by molecular dynamics, and relaxations with a learned potential, and not DFT, 3 runs (85 to 127 atoms): 186 to 274 s each on one shared H100.", "r²SCAN+rVV10 start of a relaxation, with the learned potential PET-MAD choosing the steps, 15 runs (85 to 127 atoms): 61 to 468 s each on 16 vCPUs (AMD EPYC, Intel Xeon).", "r²SCAN+rVV10 relaxation of a molecule in the DFT code, with the learned potential PET-MAD choosing the steps, 2 runs (2 to 22 atoms): 13 to 45 s each on 8 vCPUs (AMD EPYC).", "r²SCAN+rVV10 single point of a molecule in the DFT code, with a search for lower electronic states, 2 runs (2 to 22 atoms): 14 to 36 s each on 8 vCPUs (AMD EPYC).", "search for a layer's weakest molecule with the learned potential PET-MAD and D3(BJ) (106 atoms): 35 s on 16 vCPUs (AMD EPYC).", "rev-vdW-DF2 single point, with a search for lower electronic states, 5 runs (64 to 127 atoms): 270 to 694 s each on 16 vCPUs (AMD EPYC, Intel Xeon).", "optB88-vdW single point, with a search for lower electronic states, 5 runs (64 to 127 atoms): 177 to 1,189 s each on 16 vCPUs (AMD EPYC, Intel Xeon).", "RPBE single point, with a search for lower electronic states, 5 runs (64 to 127 atoms): 193 to 581 s each on 16 vCPUs (AMD EPYC, Intel Xeon).", "rev-vdW-DF2 single point of a molecule in the DFT code, with a search for lower electronic states, 2 runs (2 to 22 atoms): 14 to 46 s each on 8 vCPUs (AMD EPYC).", "optB88-vdW single point of a molecule in the DFT code, with a search for lower electronic states, 2 runs (2 to 22 atoms): 14 to 47 s each on 8 vCPUs (AMD EPYC).", "RPBE single point of a molecule in the DFT code, with a search for lower electronic states, 2 runs (2 to 22 atoms): 7 to 24 s each on 8 vCPUs (AMD EPYC)."]}